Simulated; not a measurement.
{"formula": "TiMn3Pd12", "space_group": "P4/mmm", "property": "altermagnetism and spin splitting", "method": {"name": "r²SCAN", "program": "dft", "known_error": "Its classing of a given order agreed with a second analysis for all 137 antiferromagnets in our tests, so it is as sure as the calculated order and structure."}, "notes": ["These values belong to the calculated collinear order, which may well not be the real one, and another order would have others.", "The remaining notes are on the crystal's structure and ground state.", "r²SCAN can give a metal moments that are too large, or that the real one lacks, and can choose the wrong order."], "caution": "The crystal's structure or ground state is in some doubt; see the notes after the results.", "values": {"is_altermagnet": false, "largest_spin_moment_within_a_sphere_μB": 4.2}, "structure": {"cell": {"a": 3.902, "c": 15.59}, "sites": [["Ti", "1a", 0, 0, 0], ["Mn", "1b", 0, 0, 0.5], ["Mn", "2g", 0, 0, 0.2509], ["Pd", "1c", 0.5, 0.5, 0], ["Pd", "1d", 0.5, 0.5, 0.5], ["Pd", "2h", 0.5, 0.5, 0.2487], ["Pd", "4i", 0, 0.5, 0.1223], ["Pd", "4i", 0, 0.5, 0.375]], "relaxed_in": "r²SCAN", "starting_structure": "a calculated one from the Alexandria database"}, "ground_state": {"method": "r²SCAN", "program": "dft", "energy_above_hull_meV_per_atom": 4, "magnetic_order": "antiferromagnetic", "kind_of_order_is_decided_in_this_method": false}, "notes_on_the_results": {"notes": ["In the calculated order, spins are parallel out to 7.80 Å, and opposed in all of the Mn2–Mn2 pairs at 7.82 Å and in none at 8.69 Å. An element's sites are numbered as they come in the structure. The real crystal's pattern can be another.", "It isn't an altermagnet, since a translation takes one spin's atoms to the other's, which makes the two spins' bands the same at every k-point. None of the orders that were searched is one.", "The remaining notes are on the crystal's structure and ground state.", "The magnetic order is undecided, since the lowest states are too close to rank with confidence."]}}